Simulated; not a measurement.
{"formula": "Pb3SnTe4", "space_group": "P4/mmm", "property": "electronic permittivity and Born charges", "method": {"name": "HSE06 perturbation theory, with the ions held, on the structure from r²SCAN+rVV10", "program": "dft", "known_error": "In our tests of HSE06 on 19 crystals without moments, the electronic permittivity was typically 2% from the measured one, and at worst 35% too low."}, "notes": ["The indices and the reflectance, at normal incidence, hold well below the gap and above the vibrations, and the polarisability is by Clausius and Mossotti's relation. A single permittivity is a mean over directions, and the single index and the reflectance follow from the mean electronic permittivity. The principal indices are listed lowest first, and the birefringence is their spread.", "Tensors have x along a and y in the plane of a and b, and a Born tensor is that of the atom at its site's listed position, with a row for each direction of the field. An element's sites are numbered in the structure's order.", "The remaining notes are on the crystal's structure and ground state.", "Without spin–orbit coupling, the gap in r²SCAN+rVV10 of a compound of Pb, Bi or Po can be far wider than the real one, as it is in PbTe and Bi₂Te₃.", "With spin–orbit coupling a gap in r²SCAN+rVV10 is usually too narrow, so it needn't be nearer the real one than the gap without."], "caution": "Some of these results are doubtful; see the notes after them.", "structure": {"cell": {"a": 4.563, "c": 12.904}, "sites": [["Pb", "1a", 0, 0, 0], ["Pb", "2h", 0.5, 0.5, 0.2508], ["Sn", "1b", 0, 0, 0.5], ["Te", "1c", 0.5, 0.5, 0], ["Te", "1d", 0.5, 0.5, 0.5], ["Te", "2g", 0, 0, 0.2534]], "relaxed_in": "r²SCAN+rVV10", "starting_structure": "a calculated one from the Materials Project"}, "values": {"electronic_permittivity": 26.0, "refractive_index": 5.1, "principal_refractive_indices": [5.079, 5.114, 5.114], "birefringence": 0.036, "reflectance_below_the_gap": 0.452, "electronic_polarisability_Å3_per_formula_unit": 57.3, "electronic_permittivity_tensor": [[26.2, 0, 0], [0, 26.2, 0], [0, 0, 25.8]], "born_charges_e": [{"site": "Pb1", "mean": 6.0, "tensor": [[5.85, 0, 0], [0, 5.85, 0], [0, 0, 6.31]]}, {"site": "Pb2", "mean": 5.78, "tensor": [[5.79, 0, 0], [0, 5.79, 0], [0, 0, 5.77]]}, {"site": "Sn", "mean": 6.72, "tensor": [[6.92, 0, 0], [0, 6.92, 0], [0, 0, 6.34]]}, {"site": "Te1", "mean": -5.91, "tensor": [[-5.85, 0, 0], [0, -5.85, 0], [0, 0, -6.02]]}, {"site": "Te2", "mean": -6.42, "tensor": [[-6.84, 0, 0], [0, -6.84, 0], [0, 0, -5.58]]}, {"site": "Te3", "mean": -5.98, "tensor": [[-5.83, 0, 0], [0, -5.83, 0], [0, 0, -6.29]]}]}, "measured": ["Measured on Sn0.25Pb0.75Te (alloy, Fm-3m): electronic permittivity 38 (film, 300 K, infrared reflectivity)."], "ground_state": {"method": "r²SCAN+rVV10", "program": "dft", "energy_above_hull_meV_per_atom": 5, "magnetic_order": "none"}, "notes_on_the_results": {"notes": ["Where the gap without exact exchange is narrow or closed, as it is here, HSE06's electronic permittivity can be far off. In our test on PbS, as HSE06 relaxed it, it was 24% too low.", "Spin–orbit coupling closes the gap in r²SCAN+rVV10, so these values, which leave it out, may be far off.", "The structure's stability wasn't tested in HSE06. In r²SCAN+rVV10 a vibration at Γ is imaginary, at 40i cm⁻¹."]}, "run_times": {"this_property": ["HSE06 single point (8 atoms, 32 k-points): 13 s on 16 vCPUs (AMD EPYC).", "HSE06 DFPT permittivity and Born charges with their ground state (8 atoms, 32 k-points, 1,176-point non-uniform k-mesh for the field's response in a reduced basis, 9-point k-mesh for the exact exchange in that response): 31 min on 32 vCPUs (Intel Xeon).", "Together these used 16 vCPU-hours."]}}